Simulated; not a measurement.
{"film": "amorphous As₂Se₃", "guest": "Ni", "method": "Plane-wave PAW DFT in our DFT code, at Γ, in fixed periodic cells with one added atom of the guest. Many starts were proposed by a learned potential, and r²SCAN found every structure here, with a cutoff of 330 eV, coarse grids and a held total spin. Energies are single points at those structures, with a free spin and the program's search for lower electronic states, in r²SCAN, r²SCAN+rVV10 and PBEsol at 570 eV, and in HSE06 and DD-PBE0 at 510 eV. (The cutoffs are smooth, and the program's warnings quote their upper ends, 10% higher.) Another method may prefer another site, spin or path than r²SCAN's. DD-PBE0 is PBE0 with 1/ε∞ of exact exchange, here 0.13. A full shell with a wide gap was tested for a magnetic state only in r²SCAN. There is no spin–orbit coupling, and no thermal or zero-point term. A cell's highest filled and lowest empty Kohn–Sham levels are given where they lie at the guest, shifted for its images, which can put them outside the gap.", "cells": "The film is modelled by 6 periodic cells, with no surface, which were chosen from 10 for a low energy and a wide gap. First a learned NEP potential quenched them from the melt at a median rate of about 0.5 K/ps under 0.3 GPa, and the learned PET-MAD-S 1.6 annealed those. r²SCAN, in an earlier build of our DFT code, then aged each by keeping whichever of over 100 local disturbances lowered it, and r²SCAN+rVV10 relaxed it to zero stress. This record uses 2 of them.", "check_against_measurements": "We found no measured energy of solution or charge level to check these against. The charges missed their comparison: cells with Cu, Ag or Au are stablest at −1 at mid-gap, while tracers of all three drift as about +1 in the real glass. In HSE06, +1 lies under 0.1 eV higher (4% of the gap or less). The guest's Bader charge is nearly the same at both, so the glass holds the two further electrons. Ten ions' bonds in silica, two silicate glasses and As₂Se₃ were a mean of 3.7% from those in X-ray absorption, and mostly too long, which missed our mark of 3%. The measured ions have compensating charges nearby, which these lack, and six are in a glass of another composition.", "known_errors": "Cells scatter by a median 0.14 eV, and in 10 trials another seed's first search moved the stablest energy by a mean of 0.15 eV (each about 6% of a typical one), and at worst by 0.65 eV. In cells four times as large, 9 energies at charge +1 moved by a mean of 0.02 eV (about 1%), 16 at +2 by 0.10 eV (2%), and 10 at higher charges by 0.25 eV (5%), and at worst by 0.53 eV. About a tenth of charged sites have a potential that is centred away from the guest, and can be further off. VASP's r²SCAN, at the same structures, differed from 21 energies of solution by a mean of 0.04 eV (1.5%). A search twice as hard found a site over 0.1 eV lower for 16 of 81 charges, and ended that much higher for 3. Real films have rarer and deeper sites, and other defects, than a few small cells do, and their density may differ.", "film_alone": {"atoms_in_a_cell": {"As": 42, "Se": 63}, "density_g_per_cm3": 4.47, "r²SCAN_permittivity_at_Γ_as_a_median_of_three_cells": {"static": 10.57, "optical": 7.47}, "gap_at_Γ_eV": {"r²SCAN": 1.52, "r²SCAN+rVV10": 1.5, "PBEsol": 1.23, "HSE06": 2.0, "DD-PBE0": 2.0}, "flaws_summed_over_these_cells": {"As with 4 bonds": 1, "Se with 3 bonds": 2, "Se with 1 bonds": 1}}, "definitions": "An energy of solution is that of moving one atom from its own crystal (ferromagnetic fcc Ni, relaxed in each semilocal method on a dense mesh), or from the vacuum, to the lowest site found in a cell. Any electrons go to or from the middle of that method's gap. A real contact sets another Fermi level, and each eV higher adds the charge × 1 eV, so a negative energy needn't mean that the metal dissolves. A charge is the whole cell's, and needn't be the guest's oxidation state. Its images are corrected by Kumagai and Oba's scheme. Charges from −1 to +3 were tried. A learned potential relaxed over 100 starts in a cell, in its voids and its bonds, and at each charge r²SCAN relaxed the lowest few and some others. The guest replaces no atom, so a slow reaction with the film could end lower. A charge has values only if r²SCAN leaves no loose electron, hole or spin in the film in at least half of the cells, though the film's own bonds may take up or give a pair of electrons. A level under 0 or over the gap lies in a band. Two of the film's atoms count as bonded up to 0.33 Å over their covalent radii's sum, unless both are Si, Ge, B or P and they share two or more N, O or C neighbours. A bond is listed as broken or made only if their distance also changes by over 0.5 Å, and a metal's contacts with metals, Si or Ge aren't listed.", "stablest_charge_at_mid-gap": {"r²SCAN": "0", "r²SCAN+rVV10": "0", "PBEsol": "0", "HSE06": "0", "DD-PBE0": "0"}, "its_mean_energy_of_solution_eV": {"from_its_crystal": {"r²SCAN": -0.4, "r²SCAN+rVV10": -0.41, "PBEsol": -0.39}, "from_the_free_atom": {"r²SCAN": -4.99, "r²SCAN+rVV10": -5.26, "PBEsol": -5.85, "HSE06": -3.81, "DD-PBE0": -4.34}}, "references'_moments_μB": {"the_free_atom": 2.0, "an_atom_of_its_crystal": {"r²SCAN": 0.7, "r²SCAN+rVV10": 0.7, "PBEsol": 0.6}}, "mean_charge_levels_over_the_valence_edge_eV": {"r²SCAN": {"+3/+2": -0.13, "+2/+1": 0.11, "+1/0": 0.25, "0/−1": 1.05}, "r²SCAN+rVV10": {"+3/+2": -0.13, "+2/+1": 0.12, "+1/0": 0.24, "0/−1": 1.05}, "PBEsol": {"+3/+2": -0.24, "+2/+1": 0.03, "+1/0": 0.17, "0/−1": 0.98}, "HSE06": {"+3/+2": 0.18, "+2/+1": 0.19, "+1/0": 0.91, "0/−1": 1.39}, "DD-PBE0": {"+3/+2": 0.12, "+2/+1": 0.3, "+1/0": 0.66, "0/−1": 1.4}}, "methods_agree_on": {"the_stablest_charge": true, "the_sign_from_its_crystal": true, "the_sign_from_the_free_atom": true}, "by_charge": {"−1": {"mean_from_its_crystal_eV": {"r²SCAN": -0.1, "r²SCAN+rVV10": -0.12, "PBEsol": -0.03}, "mean_from_the_free_atom_eV": {"r²SCAN": -4.7, "r²SCAN+rVV10": -4.96, "PBEsol": -5.49, "HSE06": -3.41, "DD-PBE0": -3.94}, "r²SCAN_lowest_sites": {"cell 1": {"from_its_crystal_eV": -0.08, "charge_correction_in_that_eV": 0.11, "film's_bonds_changed": {"broken": {"As–Se": 2}}, "neighbours_Å": "As 2.25, Se 2.27, Se 2.28, As 2.30", "guest's_Bader_charge_e": 0.23, "cell's_moment_μB": 1.0, "guest's_Hirshfeld_moment_μB": 0.54, "lowest_empty_level": {"over_the_film's_valence_edge_eV": 1.5, "share_on_the_guest": 0.37}, "atoms_within_3.6_Å_of_the_guest_xyz": "As 1.54 0.62 1.51; Se -1.73 -0.20 1.46; Se 0.39 -1.64 -1.54; As -0.18 1.91 -1.28; Se -2.35 1.21 -2.21"}, "cell 2": {"from_its_crystal_eV": -0.13, "charge_correction_in_that_eV": 0.07, "film's_bonds_changed": {"broken": {"As–Se": 4}, "made": {"As–Se": 3}}, "neighbours_Å": "As 2.29, As 2.30, Se 2.30, Se 2.35, Se 2.35", "guest's_Bader_charge_e": 0.23, "cell's_moment_μB": 1.0, "guest's_Hirshfeld_moment_μB": 0.42, "highest_filled_level": {"over_the_film's_valence_edge_eV": 0.85, "share_on_the_guest": 0.19}, "lowest_empty_level": {"over_the_film's_valence_edge_eV": 1.41, "share_on_the_guest": 0.28}, "atoms_within_3.6_Å_of_the_guest_xyz": "As 2.24 0.00 0.48; As -0.83 1.77 1.21; Se -0.98 -0.74 1.95; Se -0.20 1.97 -1.26; Se -0.75 -1.66 -1.49"}}}, "0": {"mean_from_its_crystal_eV": {"r²SCAN": -0.4, "r²SCAN+rVV10": -0.41, "PBEsol": -0.39}, "mean_from_the_free_atom_eV": {"r²SCAN": -4.99, "r²SCAN+rVV10": -5.26, "PBEsol": -5.85, "HSE06": -3.81, "DD-PBE0": -4.34}, "r²SCAN_lowest_sites": {"cell 1": {"from_its_crystal_eV": -0.18, "film's_bonds_changed": {"broken": {"As–Se": 2}}, "neighbours_Å": "As 2.25, As 2.27, Se 2.35, Se 2.39, Se 2.43", "guest's_Bader_charge_e": 0.25, "cell's_moment_μB": 0, "highest_filled_level": {"over_the_film's_valence_edge_eV": 0.12, "share_on_the_guest": 0.3}, "lowest_empty_level": {"over_the_film's_valence_edge_eV": 1.08, "share_on_the_guest": 0.17}, "atoms_within_3.6_Å_of_the_guest_xyz": "As 1.62 0.34 1.51; As 0.41 1.98 -1.04; Se -1.45 -0.41 1.80; Se 0.62 -1.87 -1.35; Se -1.73 0.79 -1.51"}, "cell 2": {"from_its_crystal_eV": -0.62, "film's_bonds_changed": {"broken": {"As–Se": 2}, "made": {"As–Se": 1}}, "neighbours_Å": "As 2.27, As 2.30, Se 2.31, Se 2.35, Se 2.39", "guest's_Bader_charge_e": 0.25, "cell's_moment_μB": 0, "highest_filled_level": {"over_the_film's_valence_edge_eV": 0.2, "share_on_the_guest": 0.28}, "atoms_within_3.6_Å_of_the_guest_xyz": "As 0.84 2.09 0.23; As -1.18 -0.03 1.98; Se 0.98 -2.06 0.42; Se 0.66 -0.40 -2.22; Se -2.38 -0.23 -0.10"}}}, "+1": {"mean_from_its_crystal_eV": {"r²SCAN": 0.12, "r²SCAN+rVV10": 0.1, "PBEsol": 0.05}, "mean_from_the_free_atom_eV": {"r²SCAN": -4.47, "r²SCAN+rVV10": -4.75, "PBEsol": -5.4, "HSE06": -3.72, "DD-PBE0": -4.01}, "r²SCAN_lowest_sites": {"cell 1": {"from_its_crystal_eV": 0.31, "charge_correction_in_that_eV": 0.13, "film's_bonds_changed": "none", "neighbours_Å": "Se 2.37, Se 2.40, Se 2.41, Se 2.47", "guest's_Bader_charge_e": 0.47, "cell's_moment_μB": 1.0, "guest's_Hirshfeld_moment_μB": 0.88, "highest_filled_level": {"over_the_film's_valence_edge_eV": 0.28, "share_on_the_guest": 0.58}, "lowest_empty_level": {"over_the_film's_valence_edge_eV": 1.22, "share_on_the_guest": 0.47}, "atoms_within_3.6_Å_of_the_guest_xyz": "Se -1.76 -0.78 -1.38; Se 2.15 -0.91 -0.56; Se -0.06 -0.05 2.41; Se -0.35 2.40 -0.44; As 1.32 2.51 1.32; As 1.96 0.14 -2.73"}, "cell 2": {"from_its_crystal_eV": -0.07, "charge_correction_in_that_eV": 0.13, "film's_bonds_changed": {"broken": {"As–Se": 2}}, "neighbours_Å": "Se 2.30, Se 2.33, As 2.36, Se 2.43, Se 2.56", "guest's_Bader_charge_e": 0.45, "cell's_moment_μB": 1.0, "guest's_Hirshfeld_moment_μB": 0.75, "lowest_empty_level": {"over_the_film's_valence_edge_eV": 0.5, "share_on_the_guest": 0.48}, "atoms_within_3.6_Å_of_the_guest_xyz": "Se -0.41 -0.83 2.11; Se 0.35 1.37 -1.86; As 2.32 -0.39 -0.04; Se -0.40 -1.87 -1.49; Se -2.33 1.02 0.32; As -1.43 1.40 2.59"}}}, "+2": {"mean_from_its_crystal_eV": {"r²SCAN": 0.77, "r²SCAN+rVV10": 0.74, "PBEsol": 0.64}, "mean_from_the_free_atom_eV": {"r²SCAN": -3.82, "r²SCAN+rVV10": -4.11, "PBEsol": -4.82, "HSE06": -2.91, "DD-PBE0": -3.31}, "r²SCAN_lowest_sites": {"cell 1": {"from_its_crystal_eV": 0.81, "charge_correction_in_that_eV": 0.49, "film's_bonds_changed": "none", "neighbours_Å": "Se 2.35, Se 2.42, Se 2.42, Se 2.48", "guest's_Bader_charge_e": 0.64, "cell's_moment_μB": 2.0, "guest's_Hirshfeld_moment_μB": 1.36, "lowest_empty_level": {"over_the_film's_valence_edge_eV": 0.15, "share_on_the_guest": 0.62}, "atoms_within_3.6_Å_of_the_guest_xyz": "Se -1.63 -0.60 -1.58; Se 2.22 -0.70 -0.68; Se 0.10 0.00 2.42; Se -0.15 2.43 -0.48; As 1.48 2.65 1.35; As 2.07 0.33 -2.87"}, "cell 2": {"from_its_crystal_eV": 0.73, "charge_correction_in_that_eV": 0.48, "film's_bonds_changed": {"broken": {"As–Se": 2}, "made": {"As–Se": 1}}, "neighbours_Å": "Se 2.31, Se 2.32, Se 2.37, As 2.41, Se 2.41", "guest's_Bader_charge_e": 0.41, "cell's_moment_μB": 0, "lowest_empty_level": {"over_the_film's_valence_edge_eV": 0.16, "share_on_the_guest": 0.23}, "atoms_within_3.6_Å_of_the_guest_xyz": "Se -0.24 1.73 -1.50; Se 0.18 1.53 1.74; Se -0.94 -1.33 -1.72; As 2.41 0.11 0.07; Se -0.05 -1.84 1.57; As 0.84 -0.25 3.27"}}}, "+3": {"mean_from_its_crystal_eV": {"r²SCAN": 1.66, "r²SCAN+rVV10": 1.62, "PBEsol": 1.49}, "mean_from_the_free_atom_eV": {"r²SCAN": -2.93, "r²SCAN+rVV10": -3.23, "PBEsol": -3.97, "HSE06": -2.09, "DD-PBE0": -2.43}, "r²SCAN_lowest_sites": {"cell 1": {"from_its_crystal_eV": 1.91, "charge_correction_in_that_eV": 0.88, "film's_bonds_changed": "none", "neighbours_Å": "Se 2.35, Se 2.42, Se 2.42, Se 2.48", "guest's_Bader_charge_e": 0.65, "cell's_moment_μB": 1.0, "guest's_Hirshfeld_moment_μB": 1.36, "atoms_within_3.6_Å_of_the_guest_xyz": "Se -1.64 -0.61 -1.57; Se 2.23 -0.67 -0.67; Se 0.09 -0.01 2.42; Se -0.15 2.43 -0.47; As 1.47 2.65 1.38; As 2.07 0.34 -2.87"}, "cell 2": {"from_its_crystal_eV": 1.42, "charge_correction_in_that_eV": 0.84, "film's_bonds_changed": {"broken": {"As–Se": 3}, "made": {"As–Se": 2, "Se–Se": 1}}, "neighbours_Å": "Se 2.42, Se 2.42, Se 2.45, As 2.47, Se 2.50, As 2.63", "guest's_Bader_charge_e": 0.47, "cell's_moment_μB": 1.0, "guest's_Hirshfeld_moment_μB": 0.75, "lowest_empty_level": {"over_the_film's_valence_edge_eV": 0.23, "share_on_the_guest": 0.4}, "atoms_within_3.6_Å_of_the_guest_xyz": "Se 0.85 -1.54 1.66; Se 1.78 1.02 -1.29; Se -1.45 -1.92 -0.47; As 0.99 -1.06 -2.00; Se -0.13 2.09 1.37; As -1.97 1.14 -1.31"}}}}, "doubts": ["Some of these results are doubtful; see the notes after them."], "notes_on_the_results": {"doubts": ["At charge −1 in cell 1, the guest binds to or undoes a flaw of the cell's own (Se with 3 bonds), which may hold some of the charge, and may be rarer in a real film.", "At charge −1 in cell 2, the guest binds to or undoes a flaw of the cell's own (Se with 1 bonds, Se with 3 bonds), which may hold some of the charge, and may be rarer in a real film.", "At charge 0 in cell 1, the guest binds to or undoes a flaw of the cell's own (Se with 3 bonds), which may hold some of the charge, and may be rarer in a real film.", "At charge 0 in cell 2, the guest binds to or undoes a flaw of the cell's own (Se with 1 bonds, Se with 3 bonds), which may hold some of the charge, and may be rarer in a real film.", "At charge +1 in cell 1, the guest binds to or undoes a flaw of the cell's own (As with 4 bonds), which may hold some of the charge, and may be rarer in a real film.", "At charge +1 in cell 2, the guest binds to or undoes a flaw of the cell's own (Se with 1 bonds, Se with 3 bonds), which may hold some of the charge, and may be rarer in a real film.", "At charge +2 in cell 1, the guest binds to or undoes a flaw of the cell's own (As with 4 bonds), which may hold some of the charge, and may be rarer in a real film.", "At charge +2 in cell 2, the guest binds to or undoes a flaw of the cell's own (Se with 1 bonds, Se with 3 bonds), which may hold some of the charge, and may be rarer in a real film.", "At charge +2, the cells' sites rank quite differently in HSE06 than in r²SCAN, so the mean there is probably too high, and its levels unsure.", "At charge +3 in cell 1, in r²SCAN, r²SCAN+rVV10, PBEsol, HSE06 and DD-PBE0, a hole lies in the film, or in a new bond between its anions.", "At charge +3 in cell 1, the program questions the state or energy in HSE06 and DD-PBE0 (gap_may_close).", "At charge +3 in cell 1, the guest binds to or undoes a flaw of the cell's own (As with 4 bonds), which may hold some of the charge, and may be rarer in a real film.", "At charge +3 in cell 2, the guest binds to or undoes a flaw of the cell's own (Se with 1 bonds), which may hold some of the charge, and may be rarer in a real film."]}, "run_times": ["the guest's starting places, by geometry alone, 2 runs: 18 to 36 s each on 4 vCPUs (Intel Xeon).", "relaxations with a learned potential, and not DFT, 20 runs (106 atoms): 5 to 18 s each on one shared H100.", "relaxations at each charge, in r²SCAN at the searches' cutoff, in our DFT code, 2 runs (106 atoms): 288 to 333 s each on one H100.", "single points in r²SCAN, then r²SCAN+rVV10, then PBEsol, with the search for lower states, in our DFT code, 12 runs (105 to 106 atoms): 141 to 1,652 s each on 8 vCPUs (AMD EPYC, AMD EPYC 9755, Intel Xeon 6975P-C).", "single points in HSE06, then DD-PBE0, with the search for lower states, in our DFT code, 2 runs (105 atoms): 23 to 62 s each on one H200.", "single points in HSE06, then DD-PBE0, with the search for lower states, in our DFT code, 10 runs (106 atoms): 53 to 121 s each on one H100.", "relaxations of the film with the guest taken out, in r²SCAN at the searches' cutoff, in our DFT code, 2 runs (105 atoms): 498 to 503 s each on 4 vCPUs (AMD EPYC, AMD EPYC 9755).", "single points in r²SCAN, with the search for lower states, in our DFT code, 2 runs (105 atoms): 149 to 595 s each on 8 vCPUs (AMD EPYC 9755).", "the free atom in r²SCAN, in our DFT code (1 atoms): 366 s on 8 vCPUs (AMD EPYC).", "the free atom in r²SCAN+rVV10, in our DFT code (1 atoms): 402 s on 8 vCPUs (AMD EPYC).", "the free atom in PBEsol, in our DFT code (1 atoms): 344 s on 8 vCPUs (AMD EPYC).", "the free atom in HSE06, in our DFT code (1 atoms): 171 s on 8 vCPUs (AMD EPYC).", "the free atom in DD-PBE0, in our DFT code (1 atoms): 100 s on 8 vCPUs (Intel Xeon).", "the guest's own crystal, relaxed in r²SCAN, in our DFT code (1 atoms): 9 s on 8 vCPUs (AMD EPYC).", "the guest's own crystal, relaxed in r²SCAN+rVV10, in our DFT code (1 atoms): 8 s on 8 vCPUs (AMD EPYC).", "the guest's own crystal, relaxed in PBEsol, in our DFT code (1 atoms): 8 s on 8 vCPUs (AMD EPYC)."]}